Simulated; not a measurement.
{"formula": "TlBBr3", "space_group": "P2_1/c", "property": "Bader charges", "method": {"name": "r²SCAN+rVV10, with Bader's analysis of the density", "program": "our DFT code", "known_error": "In our tests on over 100 crystals, our DFT code's and VASP's mean charges of an element differed by 0.01 e in the median, and by about 0.3 e at most, in perchlorates, where our DFT code's match a calculation with all the electrons."}, "notes": ["A Bader charge is not an oxidation state: in a salt it's usually smaller, and in an alloy it also counts how the atoms share the space.", "Our own script averages the atoms' charges, and gives any maximum of the density on a bond between two like atoms of a non-metal or metalloid to those atoms.", "The values leave out spin–orbit coupling.", "The remaining notes are on the crystal's structure and ground state.", "Without spin–orbit coupling, the gap in r²SCAN+rVV10 of a halide of Tl or Pb is typically about 10% too narrow.", "With spin–orbit coupling a gap in r²SCAN+rVV10 is usually too narrow, so it needn't be nearer the real one than the gap without."], "values": {"mean_charges_e": {"Tl": 0.73, "B": 1.05, "Br": -0.59}, "mean_basin_volumes_Å3": {"Tl": 30.6, "B": 5.6, "Br": 33.0}}, "structure": {"cell": {"a": 6.966, "b": 7.411, "c": 12.504, "beta": 123.06}, "sites": [["Tl", "4e", 0.2237, 0.061, 0.253], ["B", "4e", 0.0668, 0.5931, 0.0446], ["Br", "4e", 0.1681, 0.218, 0.9757], ["Br", "4e", 0.2677, 0.7148, 0.9914], ["Br", "4e", 0.2742, 0.5329, 0.2362]], "relaxed_in": "r²SCAN+rVV10", "starting_structure": "a calculated one from the Alexandria database"}, "ground_state": {"method": "r²SCAN+rVV10", "program": "our DFT code", "energy_above_hull_meV_per_atom": 20, "magnetic_order": "none"}, "run_times": {"this_property": ["Our DFT code, r²SCAN+rVV10 single point with Bader charges (20 atoms, 72 k-points): 33 s on 16 vCPUs (Intel Xeon)."]}}